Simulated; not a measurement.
{"formula": "BaAgTe2", "space_group": "P4/nmm", "property": "plasma frequency and Fermi velocity", "method": {"name": "r²SCAN+rVV10", "program": "The DFT code and BoltzTraP2 26.3.1", "known_error": "In our tests on 28 metals, its plasma frequencies missed the measured ones by 13% in the median and were mostly too high, most of all in the magnets Fe and FeSn, at 1.7 and 2.6 times the measured."}, "notes": ["BoltzTraP2 interpolated the bands from 9744 irreducible k-points. The sums over the Fermi surface are at 300 K, without spin–orbit coupling. The plasma frequency is Drude's, unscreened. All electrons are taken to have one mean free path λ, which isn't calculated. Correlations that make electrons heavier are left out."], "caution": "Some of these results are doubtful; see the notes after them.", "structure": {"origin_choice": 2, "cell": {"a": 4.706, "c": 11.246}, "sites": [["Ag", "2a", 0.75, 0.25, 0], ["Ba", "2c", 0.25, 0.25, 0.2726], ["Te", "2b", 0.75, 0.25, 0.5], ["Te", "2c", 0.25, 0.25, 0.8481]], "relaxed_in": "r²SCAN+rVV10", "starting_structure": "a calculated one from the Alexandria database"}, "values": {"plasma_frequency_eV": 4.33, "rms_fermi_velocity_1e5_m_per_s": 13.7, "resistivity_times_mean_free_path_1e-16_ohm_m2": 35.9, "lowest_plasma_frequency_eV": 0.11, "highest_plasma_frequency_eV": 5.3, "resistivity_times_mean_free_path_along_best_axis_1e-16_ohm_m2": 23.9, "resistivity_times_mean_free_path_along_worst_axis_1e-16_ohm_m2": null}, "ground_state": {"method": "r²SCAN+rVV10", "program": "dft", "energy_above_hull_meV_per_atom": 37, "magnetic_order": "none"}, "notes_on_the_results": {"notes": ["The plasma frequency is 5.30 eV in the ab plane and 0.11 along c, with a root mean square of 4.33. On their own k-mesh, these sums have 0.12 states per eV and atom at the Fermi level.", "The resistivity times λ is 23.9 × 10⁻¹⁶ Ω m² in the ab plane and 51000 along c, with a harmonic mean of 35.9. A product of over 999 isn't given as a value, since it is only rough, and the k-mesh's noise can make it far too low.", "A plasma frequency under 0.2 eV may be mostly the k-mesh's noise."]}, "run_times": {"this_property": ["r²SCAN+rVV10 single point with band energies (8 atoms, 196 k-points, bands at 40 k-points): 17 s on 4 vCPUs (AMD EPYC).", "r²SCAN+rVV10 single point with band energies, 18 runs (8 atoms, 196 k-points): from 9 s (bands at 92 k-points) to 45 s (bands at 1,624 k-points) on 16 vCPUs (AMD EPYC), summing to 7.4 min.", "BoltzTraP2, band interpolation and Boltzmann transport, 5 runs (8 atoms, 2 bands): from 4 s (40 irreducible k-points) to 16 s (1,350 irreducible k-points) on 4 vCPUs (AMD EPYC), summing to 37 s.", "BoltzTraP2, band interpolation and Boltzmann transport, 2 runs (8 atoms, 2 bands): 60 s (3,570 irreducible k-points) and 8.0 min (9,744 irreducible k-points) on 32 vCPUs.", "Together these used 6.8 vCPU-hours."]}}